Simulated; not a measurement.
{"step": "H in the O vacancy → the vacancy + H on a nearby anion, in a cell of charge +1", "site": "a vacancy of O", "place": "6.6 Å into the amorphous InGaZnO₄ from interface 1, amorphous InGaZnO₄ under amorphous SiO₂", "stack": "amorphous SiO₂ on amorphous InGaZnO₄ (model 2)", "series": ["the reactions of one O vacancy (at O110, a vacancy of O) in a stack of amorphous SiO₂ on amorphous InGaZnO₄ (model 2), by the reagent", "the step H in the O vacancy → the vacancy + H on a nearby anion, in a cell of charge +1, at the O vacancy of amorphous InGaZnO₄ in a stack of amorphous SiO₂ on amorphous InGaZnO₄ (model 2), by its depth at interface 1, amorphous InGaZnO₄ under amorphous SiO₂"], "model": "The clean cell has 245 atoms and is 11.0 × 11.0 Å in the plane. It repeats 14 Å of amorphous InGaZnO₄ and 13 Å of amorphous SiO₂, with no vacuum. The periodic stack has 14 Å of amorphous InGaZnO₄ and 13 Å of amorphous SiO₂, with two abrupt interfaces and no hydrogen. Both glasses were melted and quenched together, with walls to keep their cations from mixing, on the learned potential NEP89, and then annealed on the learned potential PET-MAD, while a restraint kept the layers from polarising along the normal. This one was chosen from 8 that r²SCAN relaxed, by their energies, gaps, built-in fields and odd coordinations. r²SCAN aged it by keeping whichever of 280 local disturbances lowered it, and relaxed its atoms and its period at a fixed area. It is one model of many possible local structures.", "method": "Plane-wave PAW DFT in our DFT code, with waves that fade out about a cutoff of 510 eV and end at 561, the one k-point (¼, ¼, ¼) and 0.01 eV of Gaussian smearing. A model of springs sketched routes for this step, with its possible partners and the sides from which they meet. A learned potential followed those, and proposed 4 routes. The meta-GGA r²SCAN took a single point at each one's top, and relaxed the ends of each, with all atoms free in a fixed lattice. It ran a climbing-image nudged elastic band of five inner images on 1 of them. The screened hybrid HSE06 then relaxed that route's ends and band again. The values in the double range-separated hybrid HISS are single points on HSE06's structures. A charge's periodic images are removed by this study's own solution of Komsa and Pasquarello's model for layered dielectrics. A band edge is the bulk's in the same functional, lined up by the potential in its layer. Every functional's start, top and end were solved with a search for lower electronic states. This is one step at one site of one model, and another mechanism can be lower. The energies have no vibrations, tunnelling or temperature.", "known_errors": "Against 10 measured activation energies of H₂'s reaction with dangling bonds and of the H's loss, with zero-point terms, HSE06 was 0.35 eV off on average (16% of their size). That missed our marks, but beat predicting no change between like cases. The others' mean misses were: HISS 0.36 eV (17%), r²SCAN 0.39 eV (18%). At the Si and Ge of a channel, its barriers counted from H₂ in the gas were on average 0.33 eV too low (21%), and its energies to free an H atom 0.48 eV too high (18%). Some of the measured barriers count from H₂ dissolved in the oxide, which could move that first error by 0.1 eV (6%) either way. Those are all in Si, SiGe, SiC or SiO₂, and no other material's, passivant's or step's energy was checked. In 162 cases drawn at random, a wider search from another seed found a top over 0.1 eV lower in r²SCAN for 11, by up to 1.05 eV (65% of its barrier). In 124 cases, VASP's r²SCAN barrier on the same structures differed by 0.01 eV on average (0.9%).", "notes": ["In r²SCAN another route's end, with the products placed otherwise, lies 0.20 eV under this one's, so the barrier from there is that much higher.", "The two paths differ in whether In40–O214, Zn57–O88, Ga1–Ga4, In40–O78 and Zn46–O88 change, so some of the functionals' spread may come from that."], "conventions": "The reaction energy is the end's less the start's. Each is this route's own local minimum, with the reactants or the products side by side, and their lowest form can lie well under it. Atoms keep their numbers in the clean stack, but for added ones and the site's own H, which follow those, and z runs across the layers. Each near atom is given in one periodic image, so a bond may cross the cell's edge. An IAO charge is an atom's charge in our DFT code's intrinsic atomic orbitals. This thin cell's gap is wider than the bulk's, so it can hold a carrier on atoms that it would leave in a thick layer.", "bonds_in_HSE06": {"broken": ["Ga1–H246", "In40–O214", "Zn57–O88"], "formed": ["Ga1–Ga4", "In40–O78", "Zn46–O88", "O208–H246"]}, "barrier_eV": {"HSE06": 1.42, "HISS": 1.67, "r²SCAN": 1.39}, "reverse_barrier_eV": {"HSE06": 1.21, "HISS": 1.34, "r²SCAN": 1.04}, "reaction_energy_eV": {"HSE06": 0.21, "HISS": 0.33, "r²SCAN": 0.35}, "agreement_of_the_functionals": {"spread_of_the_barrier": "0.28 eV, or 20% of HSE06's barrier", "all_give_the_reaction_energy_one_sign": true}, "paths": {"HSE06": {"distance_along_it_angstrom": [0.0, 0.78, 1.63, 2.3, 3.03, 3.66, 4.34], "uncorrected_energy_eV": [0.0, 0.25, 1.42, 0.7, 0.37, 0.29, 0.22], "lengths_angstrom": {"Ga1–Ga4": [3.56, 3.63, 3.59, 3.44, 3.11, 2.95, 2.85], "Ga1–H246": [1.65, 1.63, 1.83, 2.26, 2.52, 2.47, 2.38], "Ga4–H246": [2.3, 2.25, 2.13, 2.24, 2.45, 2.61, 2.64], "In40–O78": [2.55, 2.52, 2.55, 2.55, 2.58, 2.34, 2.22], "In40–O214": [2.35, 2.3, 2.27, 2.32, 2.4, 2.84, 3.39], "Zn46–O88": [2.6, 2.64, 2.62, 2.59, 2.39, 2.24, 2.21], "Zn57–O88": [2.2, 2.19, 2.16, 2.18, 2.27, 2.41, 2.57], "O208–H246": [2.56, 2.21, 1.31, 0.98, 0.96, 0.97, 0.99]}}, "r²SCAN": {"distance_along_it_angstrom": [0.0, 0.5, 1.12, 1.71, 2.43, 3.1, 3.76], "uncorrected_energy_eV": [0.0, 0.05, 0.58, 1.39, 0.71, 0.4, 0.34], "lengths_angstrom": {"Ga1–H246": [1.65, 1.65, 1.61, 1.81, 2.28, 2.51, 2.52], "Ga4–H246": [2.23, 2.25, 2.2, 2.12, 2.26, 2.47, 2.68], "O208–H246": [2.54, 2.43, 1.96, 1.31, 0.98, 0.97, 0.97]}}}, "hydrogen's_vibrations_in_r²SCAN": {"moving_atoms_with_all_others_held": ["H246"], "harmonic_modes_per_cm": {"start": [600, 818, 1473], "top": ["1304i", 945, 1099], "end": [554, 957, 3530]}, "zero_point_energy_to_add_eV": {"barrier": {"H": -0.053, "D": -0.037}, "reverse_barrier": {"H": -0.186, "D": -0.131}, "reaction_energy": {"H": 0.133, "D": 0.094}}}, "rates": {"about": "Estimates as (kT/h) exp(−barrier/kT), with any zero-point term above, and with no entropy or tunnelling. They are for atoms that already lie as at that end, so the supply of a reactant isn't in them. A barrier under 0.15 eV has none, nor has a path with no top between its ends, or an end that is held or that lies over a dip. The isotope ratio is from the harmonic partition functions of the modes above. An error of 0.1 eV is a factor of 18 at 125 °C, and of 6 at 400 °C.", "forward at 125 °C": {"log10_per_second": {"HSE06": -4.4, "HISS": -7.5, "r²SCAN": -4.0}, "spread_in_decades": 3.5, "rate_over_that_with_D_for_every_moving_H": 1.8}, "forward at 400 °C": {"log10_per_second": {"HSE06": 2.9, "HISS": 1.0, "r²SCAN": 3.1}, "spread_in_decades": 2.1, "rate_over_that_with_D_for_every_moving_H": 1.5}, "reverse at 125 °C": {"log10_per_second": {"HSE06": 0.0, "HISS": -1.7, "r²SCAN": 2.1}, "spread_in_decades": 3.8, "rate_over_that_with_D_for_every_moving_H": 5.3}, "reverse at 400 °C": {"log10_per_second": {"HSE06": 5.5, "HISS": 4.5, "r²SCAN": 6.8}, "spread_in_decades": 2.3, "rate_over_that_with_D_for_every_moving_H": 2.8}}, "electrons_in_HSE06": {"gap of amorphous InGaZnO₄, eV": 2.62, "start": {"iao_charges": {"H246": -0.2, "Ga1": 0.87, "Ga4": 1.05, "Ga11": 1.06, "In25": 1.22, "O208": -0.9}}, "top": {"iao_charges": {"H246": 0.15, "Ga1": 0.61, "Ga4": 1.03, "Ga11": 0.99, "In25": 1.21, "O208": -0.84}, "localised orbitals over the valence edge of amorphous InGaZnO₄": [{"eV": 0.8, "spin": "both", "filling": 1.0, "largest_shares": {"H246": 0.22, "O208": 0.14, "Ga1": 0.14, "O88": 0.08}}]}, "end": {"iao_charges": {"H246": 0.36, "Ga1": 0.72, "Ga4": 0.74, "Ga11": 0.98, "In25": 1.2, "O208": -0.79}, "localised orbitals over the valence edge of amorphous InGaZnO₄": [{"eV": 0.66, "spin": "both", "filling": 1.0, "largest_shares": {"Ga4": 0.19, "Ga1": 0.18, "O88": 0.07, "Ga11": 0.06}}]}}, "ends_in_HSE06": {"start": [{"atom": "H246", "bonds_angstrom": {"Ga1": 1.653}}, {"atom": "Ga1", "bonds_angstrom": {"H246": 1.653, "O88": 1.803, "O80": 1.83, "O214": 1.876}, "bond_angles_degrees": [95.8, 98.0, 105.6, 115.9, 119.1, 122.0]}, {"atom": "Ga4", "bonds_angstrom": {"O245": 1.809, "O208": 1.864, "O187": 1.886, "O239": 1.933}, "bond_angles_degrees": [85.0, 91.0, 98.9, 104.4, 124.9, 154.0]}, {"atom": "Ga11", "bonds_angstrom": {"O77": 1.799, "O191": 1.887, "O212": 1.889, "O119": 2.001}, "bond_angles_degrees": [84.2, 96.4, 97.2, 97.6, 136.7, 157.5]}, {"atom": "In25", "bonds_angstrom": {"O73": 2.071, "O239": 2.175, "O109": 2.206, "O115": 2.215, "O119": 2.254}}, {"atom": "O208", "bonds_angstrom": {"Ga7": 1.859, "Ga4": 1.864, "Zn46": 2.024}, "bond_angles_degrees": [95.9, 111.8, 114.2]}], "end": [{"atom": "H246", "bonds_angstrom": {"O208": 0.99}}, {"atom": "Ga1", "bonds_angstrom": {"O88": 1.83, "O80": 1.857, "O214": 1.883, "Ga4": 2.849}, "bond_angles_degrees": [92.6, 95.2, 102.7, 103.8, 114.5, 138.7]}, {"atom": "Ga4", "bonds_angstrom": {"O245": 1.859, "O187": 1.95, "O239": 2.02, "O208": 2.13, "Ga1": 2.849}}, {"atom": "Ga11", "bonds_angstrom": {"O77": 1.822, "O212": 1.907, "O191": 1.916, "O119": 2.017}, "bond_angles_degrees": [83.5, 95.0, 95.7, 96.5, 128.9, 165.4]}, {"atom": "In25", "bonds_angstrom": {"O73": 2.074, "O239": 2.155, "O109": 2.191, "O115": 2.213, "O119": 2.287}}, {"atom": "O208", "bonds_angstrom": {"H246": 0.99, "Ga7": 1.864, "Ga4": 2.13, "Zn46": 2.183}, "bond_angles_degrees": [87.4, 103.0, 109.8, 110.4, 121.3, 121.9]}]}, "near_atoms_in_HSE06_angstrom": {"start": {"H246": [-0.05, -1.32, -0.05], "O208": [0.4, 1.12, -0.66], "Ga1": [-1.66, -0.96, 0.05], "Ga4": [1.58, -0.21, -1.23], "O212": [0.81, -0.23, 2.46], "O214": [-2.33, 0.31, 1.25], "O88": [-2.39, -0.23, -1.42], "Ga11": [1.02, -2.01, 1.87], "Zn46": [-0.56, 1.32, -2.44], "Zn52": [-0.89, 0.77, 2.51], "Ga7": [1.23, 2.71, -0.15], "O245": [3.09, 0.11, -0.29], "Zn57": [-2.81, 1.59, -0.26], "O187": [1.31, 0.27, -3.03], "O80": [-2.44, -2.44, 0.79], "O239": [2.02, -1.95, -1.93], "O85": [-2.01, 2.53, -1.9], "O119": [1.3, -3.5, 0.57], "O111": [1.99, 2.69, 1.52], "O77": [-0.39, -2.72, 2.73], "In25": [0.6, -3.56, -1.58], "O71": [0.18, 4.21, -0.17], "O63": [2.69, 3.06, -1.27], "O228": [0.51, 2.85, -3.34], "Ga14": [1.96, -1.17, -4.0], "In40": [-3.68, -0.83, 2.79], "O78": [-5.39, -1.91, 4.34]}, "top, those over 0.1 Å from the start": {"H246": [0.0, 0.0, 0.0], "O208": [0.46, 1.06, -0.61], "Ga1": [-1.56, -0.94, 0.11], "Ga4": [1.68, -0.28, -1.28], "O214": [-2.42, 0.31, 1.31], "Ga11": [0.95, -1.91, 1.8], "O80": [-2.36, -2.47, 0.74]}, "end, those over 0.1 Å from the start": {"H246": [-0.37, 1.16, 0.08], "O208": [0.35, 1.32, -0.57], "Ga1": [-1.31, -1.02, -0.16], "Ga4": [1.37, -0.5, -1.0], "O214": [-1.77, 0.51, 0.83], "O88": [-2.09, -0.37, -1.68], "Ga11": [1.0, -1.94, 1.75], "Zn46": [-0.66, 1.1, -2.49], "Ga7": [1.29, 2.87, -0.13], "O245": [2.97, 0.09, -0.28], "O187": [1.2, 0.16, -2.83], "O80": [-2.27, -2.36, 0.7], "O239": [2.12, -2.09, -2.0], "Ga14": [1.95, -1.21, -3.89], "In40": [-3.9, -0.94, 3.03]}}, "other_routes_in_r²SCAN": ["Its end relaxed to the start's bonds, or most of the way."], "run_times": ["r²SCAN relaxation in our DFT code (245 atoms): 64 s on 16 vCPUs (AMD EPYC).", "r²SCAN single point with a search for lower states in our DFT code, 4 runs (245 atoms): 119 to 164 s each on 16 vCPUs (AMD EPYC).", "sketches of the reaction's routes from a model of springs: 3 s on 2 vCPUs (AMD EPYC).", "searches for saddles and their ends with a learned potential, and not DFT (245 atoms): 44 s on one shared H100.", "r²SCAN single point in our DFT code, 4 runs (245 atoms): 36 to 62 s each on 16 vCPUs (AMD EPYC, Intel Xeon).", "r²SCAN relaxation of a reaction's end in our DFT code, 8 runs (245 atoms): 76 to 248 s each on 16 vCPUs (AMD EPYC).", "r²SCAN elastic band in our DFT code (245 atoms): 678 s on 16 vCPUs (Intel Xeon).", "HSE06 relaxation in our DFT code (245 atoms): 499 s on 16 vCPUs (AMD EPYC).", "HSE06 single point with a search for lower states in our DFT code, 4 runs (245 atoms): 36 to 38 s each on one H200.", "HSE06 relaxation of a reaction's end in our DFT code, 2 runs (245 atoms): 21 to 27 s each on one H200.", "HSE06 elastic band in our DFT code (245 atoms): 91 s on one H200.", "HISS single point with a search for lower states in our DFT code, 3 runs (245 atoms): 53 to 63 s each on one H200.", "HISS single point with a search for lower states in our DFT code (245 atoms): 65 s on one H100.", "r²SCAN displacements of hydrogen in our DFT code, 3 runs (245 atoms): 133 to 156 s each on 16 vCPUs (AMD EPYC)."]}